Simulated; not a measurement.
{"formula": "Cs2SiF6", "space_group": "Fm-3m", "property": "band gap under pressure", "method": {"name": "r²SCAN, from cells of slightly less and more volume with the shape and atoms relaxed, at 0 K", "program": "our DFT code", "known_error": "In our tests of r²SCAN on nine mostly stiff crystals without moments, the gap's dE/d ln V was on average 1.0 eV from the measured one and its dE/dP 7 meV per GPa, though a soft crystal's error per GPa can be many times that."}, "notes": ["The remaining notes are on the crystal's structure and ground state.", "The gap of a halide in r²SCAN is typically 25 to 35% too narrow, by our tests."], "caution": "The crystal's structure or ground state is in some doubt; see the notes after the results.", "structure": {"cell": {"a": 8.885}, "sites": [["Cs", "8c", 0.25, 0.25, 0.25], ["Si", "4a", 0, 0, 0], ["F", "24e", 0.1913, 0, 0]], "relaxed_in": "r²SCAN", "starting_structure": "a measured one from the Crystallography Open Database"}, "values": {"gap_slope_with_pressure_meV_per_GPa": 263, "gap_slope_with_log_volume_eV": -5.24, "least_direct_gap_slope_with_log_volume_eV": -5.24, "hydrostatic_bulk_modulus_GPa": 19.9}, "ground_state": {"method": "r²SCAN", "program": "our DFT code", "energy_above_hull_meV_per_atom": 0, "band_gap_eV": 8.09, "magnetic_order": "none"}, "notes_on_the_results": {"notes": ["With 2% less and more volume (steps of 0.02 in ln V), and the shape and atoms relaxed, the pressure changes by +0.42 and −0.38 GPa, which is a bulk modulus of 19.9 GPa.", "The r²SCAN gap changes by +106 meV when squeezed and by −104 meV when stretched, so dE/d ln V is −5.24 eV and dE/dP is 263.0 meV per GPa.", "The gap stays direct, so the least direct gap has nearly the same slope.", "The remaining notes are on the crystal's structure and ground state.", "Only estimates put some other structures of this formula higher, so one may still be lower. They rest partly on a stored DFT result in VASP's r²SCAN, shifted by a fit to the scale of our DFT code's r²SCAN, and partly on a structure that a learned potential relaxed, and DFT didn't."]}, "run_times": {"this_property": ["Our DFT code, r²SCAN relaxation in a fixed cell, 3 runs (9 atoms, 6×6×6 k-mesh): from 5 s (1 step) to 7 s (3 steps) on 4 vCPUs (AMD EPYC), summing to 19 s.", "Our DFT code, r²SCAN single point with band energies, 3 runs (9 atoms, 4×4×4 k-mesh, bands at 22 k-points): 8 to 9 s each on 4 vCPUs (AMD EPYC), summing to 25 s.", "Together these used 2.9 vCPU-minutes."]}}